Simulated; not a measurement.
{"material": "amorphous Ni₆₇Ca₁₆P₁₂W₅", "nominal_atomic_percent": {"Ca": 16.0, "Ni": 67.0, "P": 12.0, "W": 5.0}, "how_its_cells_were_made": "The learned potential PET-MAD-S 1.6 cooled 6 melts of about 100 atoms (starting temperature 1800 to 2100 K) at 19 to 23 K/ps, with its pressure corrected to DFT's, to 45% of their starting temperature, and then to 300 K in a few ps. VASP, in r²SCAN at one k-point, without spin, then relaxed each glass's atoms and volume at 0 K. So fast a quench leaves more disorder than a real glass has, and the composition may really crystallise or unmix.", "cell": "Number 1 of 6. One cell's values scatter about the glass's.", "atoms_in_the_cell": {"Ca": 16, "Ni": 67, "P": 12, "W": 5}, "structure": {"method": "A learned potential's quench, relaxed in r²SCAN by VASP.", "cubic_cell_side_angstrom": 11.265, "positions_angstrom": {"Ca": [[10.94, 5.11, 3.13], [0.29, 10.13, 3.13], [6.49, 9.81, 11.26], [8.16, 6.78, 0.93], [3.39, 10.62, 1.09], [4.23, 1.54, 6.32], [2.94, 5.1, 0.43], [9.82, 8.99, 9.63], [4.23, 6.69, 7.43], [9.72, 5.58, 8.68], [1.95, 9.42, 8.81], [10.13, 1.59, 7.97], [6.96, 5.68, 4.46], [6.4, 8.94, 5.59], [2.08, 7.5, 2.76], [2.12, 1.9, 9.72]], "Ni": [[6.61, 10.49, 2.87], [3.19, 4.76, 3.07], [10.91, 7.89, 7.07], [3.34, 1.37, 3.26], [0.21, 5.46, 5.89], [10.73, 10.2, 7.34], [7.08, 1.35, 7.28], [9.28, 6.76, 5.77], [1.08, 9.5, 5.75], [6.68, 7.7, 8.85], [8.81, 10.93, 3.97], [10.66, 0.26, 5.4], [5.42, 5.58, 1.94], [1.53, 0.26, 6.71], [1.27, 6.33, 7.85], [10.48, 7.91, 2.08], [7.89, 2.75, 9.21], [5.5, 3.78, 0.23], [4.28, 4.36, 9.29], [4.48, 4.42, 5.0], [10.85, 3.0, 5.4], [3.49, 2.48, 1.18], [8.85, 3.61, 4.01], [6.45, 2.94, 5.15], [8.41, 0.26, 1.59], [0.4, 3.21, 1.04], [5.42, 1.13, 1.85], [5.54, 2.53, 8.79], [11.15, 7.56, 4.49], [1.5, 6.8, 10.09], [8.7, 0.47, 10.41], [10.46, 1.03, 0.74], [7.84, 3.7, 6.96], [8.66, 1.7, 5.45], [2.64, 5.91, 5.11], [4.78, 0.05, 8.85], [8.53, 8.43, 7.35], [7.13, 10.18, 8.34], [0.63, 3.91, 7.72], [9.91, 9.88, 0.78], [3.0, 4.07, 7.02], [5.76, 6.14, 10.83], [8.85, 7.86, 3.74], [7.47, 6.2, 7.23], [8.53, 10.82, 6.52], [3.25, 8.34, 5.19], [7.2, 4.01, 2.05], [4.53, 7.68, 1.36], [4.95, 1.44, 10.8], [6.63, 0.43, 5.14], [9.84, 2.77, 10.53], [1.96, 3.7, 4.81], [0.46, 4.46, 10.13], [0.84, 8.72, 0.41], [2.93, 10.68, 4.7], [7.91, 4.36, 11.03], [11.12, 6.45, 0.39], [3.74, 9.97, 6.88], [4.59, 8.05, 10.13], [4.52, 9.16, 3.36], [6.5, 8.05, 2.69], [4.51, 6.8, 3.77], [9.75, 9.21, 5.43], [5.46, 4.15, 7.06], [1.3, 1.1, 1.82], [1.27, 1.41, 4.41], [9.25, 3.01, 1.63]], "P": [[1.49, 7.42, 6.01], [5.11, 9.25, 8.43], [9.43, 4.61, 5.87], [6.78, 0.81, 9.38], [8.42, 9.35, 2.31], [0.65, 10.86, 0.15], [4.87, 0.0, 3.88], [10.06, 4.63, 0.32], [2.24, 4.83, 8.98], [1.45, 2.37, 6.49], [1.86, 3.04, 2.69], [2.83, 7.99, 0.02]], "W": [[6.62, 4.89, 9.02], [7.23, 2.03, 0.34], [10.27, 1.65, 3.32], [7.46, 1.76, 3.24], [5.13, 3.3, 2.96]]}}, "density": {"method": "The volume that VASP's r²SCAN gave after the learned potential's quench.", "known_error": "Against 31 measured amorphous metals it was 3% high on average, and its root-mean-square error in a change was 9%.", "g_per_cm3": 6.81}, "resistivity": {"method": "Calculated by the Kubo–Greenwood formula, in r²SCAN without spin, by our plane-wave PAW DFT code, at 500 eV on a shifted 3×3×3 mesh. The formula's delta function is broadened to a half-width of 0.1 eV at 1/e of its height. The conductivity is averaged over the axes. The structure is VASP's relaxed one, with no thermal motion, so the temperature enters only by the Fermi function. Spin–orbit coupling, localisation beyond the cell, and a real sample's impurities, voids and surfaces are left out.", "known_error": "It narrowly missed our bar on 93 measured amorphous metals with under 40% of Mn, Fe and Co. It was about 10% low on average, and the root-mean-square error of the logarithm was 26% (32% among films), against 53% for one constant. By a split made afterwards, the 71 that are based on transition metals give 21% against 28%, with 83% of clearly different pairs in the right order, where our bar is 85%. All ten that measure over 300 µΩ cm came out at 0.4 to 0.7 of that. Only one of the 93 held nitrogen, and none was a boride or phosphide of an early transition metal.", "at_300_k_microohm_cm": 162.0, "at_other_broadenings_microohm_cm": {"0.05 eV": 163.0, "0.2 eV": 174.0, "0.4 eV": 177.0}, "notes_on_the_results": {"cautions": ["Among the checked alloys that were calculated at 100 to 200 µΩ cm, one constant did as well as this method (22%), so a small difference from another such alloy may not be real."]}}, "density_of_states": {"method": "Our sums over the same levels, in r²SCAN without spin, by our plane-wave PAW DFT code, each broadened by exp(−x²/s²) with s = 0.15 eV, and counting both spins.", "known_error": "It wasn't checked against measurements. A measured Sommerfeld coefficient is larger than the bare one, by the electrons' coupling to vibrations and spins.", "at_the_fermi_level_per_ev_and_atom": 0.77}, "run_times": ["r²SCAN ground state and Kubo–Greenwood sums in our DFT code (100 atoms): 245 s on 16 vCPUs (AMD EPYC)."]}